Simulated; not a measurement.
{"formula": "GeVO4", "space_group": "I4_1md", "property": "phonon spectrum", "method": {"name": "harmonic phonons by finite displacements in r²SCAN+U", "program": "The DFT code for the forces and phonopy 4.13 for the interpolation, with our own scripts for the force constants and sums", "known_error": "In our tests of r²SCAN on magnetic insulators, mostly with a U, the highest optical frequency at Γ, without any longitudinal shift, was typically 1% from the measured one and at worst 35% (17 crystals), and the entropy, which lacks the spins' part, up to 22% too low (4)."}, "notes": ["The force constants are from frozen waves at 6 distinct wavevectors, on a superlattice that is at least 10 Å across.", "Its magnetic state has less symmetry than its space group, as has any distortion that comes with it, which can split modes, and where it makes two kinds of one named point, the softer is listed.", "The LO–TO splitting is from Born charges and ε∞ found by perturbation theory with PBEsol+U, on the crystal as relaxed in PBEsol+U, with a U of 2.4 eV on V, so the longitudinal modes and the highest frequency are less sure than the rest.", "The sums over the modes are given whether or not the crystal survives to each temperature, and leave out anharmonicity, thermal expansion and the spins' part.", "An instability between the calculated wavevectors could be missed, as could a weak one to a uniform strain.", "The Debye temperature is that of a Debye spectrum with the same mean frequency, and can lie far from the usual one, which rests on the sound waves.", "The dispersion's lines are in the reciprocal axes of the conventional cell, and run from Γ up to the wave that doubles the primitive cell. A point with * is interpolated, which is least sure for the lowest branches, and can make a real mode imaginary. At ζ = 0 the longitudinal modes have their shift for that direction. The moments make some equivalent directions unlike. Each line is only one of those, and its indices don't say which.", "Wavevectors q are in the reciprocal axes of the conventional cell.", "The remaining notes are on the crystal's structure and ground state.", "r²SCAN+U can choose the wrong magnetic order, or give one to a crystal that really has none.", "A U can give moments to a compound with one d electron that really has none, as it does the metal SrVO₃, and VO₂, whose ions really pair."], "values": {"has_imaginary_modes": false, "highest_frequency_cm-1": 838, "optical_frequencies_at_gamma_cm-1": [172, 185, 186, 187, 236, 236, 268, 268, 304, 304, 321, 325, 331, 396, 396, 423, 427, 474, 489, 489, 504, 505, 522, 524, 565, 605, 605, 618, 619, 620, 753, 777, 835], "frequencies_at_zone_boundary_cm-1": {"q = (0, 0, 1)": [111, 111, 162, 162, 205, 205, 250, 250, 316, 316, 337, 337, 351, 351, 365, 365, 402, 403, 412, 412, 474, 475, 479, 479, 507, 508, 576, 576, 638, 638, 639, 640, 732, 732, 800, 800], "q = (1/2, 0, 1/2)": [128, 141, 156, 180, 214, 232, 234, 260, 290, 294, 304, 322, 327, 336, 342, 356, 362, 376, 407, 422, 434, 455, 490, 525, 532, 538, 572, 581, 587, 620, 622, 677, 743, 757, 794, 806], "q = (1/2, 1/2, 0)": [141, 141, 177, 177, 201, 201, 217, 217, 276, 276, 305, 305, 329, 329, 336, 337, 420, 421, 443, 443, 457, 457, 503, 503, 532, 533, 549, 549, 622, 622, 683, 684, 720, 720, 825, 826]}, "dispersion_cm-1": {"(ζ, 0, 0)": {"ζ = 0": [0, 0, 0, 172, 186, 186, 187, 236, 268, 268, 296, 304, 321, 325, 331, 390, 396, 423, 427, 437, 474, 489, 504, 505, 522, 524, 549, 565, 605, 606, 618, 620, 753, 777, 790, 835], "ζ = 1/2*": [88, 114, 161, 190, 194, 205, 235, 241, 263, 285, 289, 320, 323, 342, 343, 369, 386, 415, 428, 454, 456, 477, 494, 499, 510, 538, 553, 590, 596, 617, 631, 679, 725, 754, 797, 833], "ζ = 1": [111, 111, 162, 162, 205, 205, 250, 250, 316, 316, 337, 337, 351, 351, 365, 365, 402, 403, 412, 412, 474, 475, 479, 479, 507, 508, 576, 576, 638, 638, 639, 640, 732, 732, 800, 800]}, "(ζ, ζ, 0)": {"ζ = 0": [0, 0, 0, 172, 186, 186, 187, 236, 268, 268, 296, 304, 321, 325, 331, 390, 396, 423, 427, 437, 474, 489, 504, 505, 522, 524, 549, 565, 605, 606, 618, 620, 753, 777, 790, 835], "ζ = 1/4*": [93, 118, 153, 178, 193, 195, 203, 227, 228, 260, 307, 316, 323, 336, 355, 359, 370, 434, 435, 447, 459, 482, 500, 509, 521, 532, 553, 562, 607, 612, 642, 644, 741, 762, 801, 838], "ζ = 1/2": [141, 141, 177, 177, 201, 201, 217, 217, 276, 276, 305, 305, 329, 329, 336, 337, 420, 421, 443, 443, 457, 457, 503, 503, 532, 533, 549, 549, 622, 622, 683, 684, 720, 720, 825, 826]}, "(0, 0, ζ)": {"ζ = 0": [0, 0, 0, 172, 185, 186, 187, 236, 236, 268, 268, 304, 304, 325, 331, 396, 396, 410, 427, 464, 474, 489, 489, 504, 505, 522, 565, 605, 605, 615, 619, 619, 722, 753, 779, 835], "ζ = 1/2*": [126, 126, 139, 139, 233, 246, 265, 266, 291, 296, 296, 319, 331, 331, 339, 340, 340, 405, 405, 445, 453, 454, 458, 525, 528, 528, 581, 581, 594, 624, 624, 641, 705, 767, 796, 806], "ζ = 1": [111, 111, 162, 162, 205, 205, 250, 250, 316, 316, 337, 337, 351, 351, 365, 365, 402, 403, 412, 412, 474, 475, 479, 479, 507, 508, 576, 576, 638, 638, 639, 640, 732, 732, 800, 800]}}, "density_of_states": {"bin_width_cm-1": 50, "percent_of_modes": [0, 1, 4, 8, 8, 8, 12, 7, 9, 6, 9, 6, 7, 3, 3, 5, 3]}, "mean_frequency_cm-1": 428, "mean_frequency_by_element_cm-1": {"Ge": 270, "V": 312, "O": 497}, "debye_temperature_of_the_mean_frequency_K": 821, "widest_gap_cm-1": 10, "branch_groups": [{"branches": 32, "range_cm-1": [0, 690], "kinetic_energy_percent": {"O": 63, "Ge": 18, "V": 18}}, {"branches": 4, "range_cm-1": [700, 838], "kinetic_energy_percent": {"O": 94}}], "zero_point_energy_meV_per_atom": 79.6, "vibrational_free_energy_meV_per_atom": {"50 K": 80, "100 K": 79, "200 K": 74, "298 K": 62, "600 K": -6, "1000 K": -150}, "vibrational_entropy_J_per_K_mol_atoms": {"50 K": 0.3, "100 K": 2.1, "200 K": 8.1, "298 K": 14.2, "600 K": 28.4, "1000 K": 40.4}, "isochoric_heat_capacity_J_per_K_mol_atoms": {"50 K": 1.0, "100 K": 4.9, "200 K": 12.8, "298 K": 17.5, "600 K": 22.6, "1000 K": 24.0}, "isochoric_specific_heat_at_298_K_J_per_g_K": 0.559, "mean_on_site_force_constant_N_per_m": {"Ge": 386, "V": 358, "O": 262}, "rms_displacement_along_one_axis_at_298_K_Å": {"Ge": 0.053, "V": 0.057, "O": 0.064}, "rms_displacement_along_one_axis_at_0_K_Å": {"Ge": 0.033, "V": 0.037, "O": 0.05}, "rms_displacement_by_axis_at_298_K_Å": {"Ge": {"c": 0.049, "perpendicular to c": 0.054}, "V": {"c": 0.054, "perpendicular to c": 0.058}, "O": {"c": 0.059, "perpendicular to c": 0.066}}}, "structure": {"cell": {"a": 6.237, "c": 5.897}, "sites": [["Ge", "4a", 0, 0, 0], ["V", "4a", 0, 0, 0.4977], ["O", "8b", 0, 0.1944, 0.2452], ["O", "8b", 0, 0.1993, 0.7611]], "relaxed_in": "r²SCAN+U (U = 1 eV on V)", "starting_structure": "a calculated one from the Alexandria database"}, "ground_state": {"method": "r²SCAN+U", "program": "dft", "energy_above_hull_meV_per_atom": 0, "magnetic_order": "antiferromagnetic"}, "notes_on_the_results": {"notes": ["The optical frequencies at Γ are without the shift of the longitudinal modes, which takes none above the highest.", "The zone's boundary is listed only where a wave doubles the cell. The softest mode there has 45% of its kinetic energy on Ge, 45% on V and 10% on O, and moves the atoms mostly perpendicular to c. V moves furthest.", "The forces are those of its calculated antiferromagnetic order at 0 K."]}, "run_times": {"this_property": ["r²SCAN+U single point, 183 runs (spin-polarised): from 16 s (24 atoms, 108 k-points) to 2.1 min (48 atoms, 54 k-points) on 16 vCPUs, summing to 2.3 h.", "PBEsol+U single point, 4 runs (24 atoms, spin-polarised): from 15 s (30 k-points, light settings) to 24 s (48 k-points) on 4 vCPUs (AMD EPYC), summing to 75 s.", "PBEsol+U single point (24 atoms, 192 k-points, spin-polarised): 21 s on 16 vCPUs (AMD EPYC).", "PBEsol+U search for the lowest filling of the orbitals, 2 runs (24 atoms, 16 k-points, spin-polarised, light settings): 9 to 27 s each on 4 vCPUs (AMD EPYC).", "PBEsol+U relaxation (24 atoms, 48 k-points, spin-polarised, 6 steps): 23 s on 16 vCPUs (AMD EPYC).", "PBEsol+U single point with band energies, 2 runs (24 atoms, 192 k-points, spin-polarised): 25 s (bands at 41 k-points) and 42 s (bands at 87 k-points) on 16 vCPUs (AMD EPYC).", "PBEsol+U DFPT permittivity and Born charges with their ground state (24 atoms, 96 k-points, 384-point k-mesh for the field's response in a reduced basis, spin-polarised): 9.9 min on 16 vCPUs (AMD EPYC).", "phonopy, phonon spectrum and thermal properties from given force constants (12 atoms): 5 s on 4 vCPUs (AMD EPYC).", "phonopy, phonon density of states from given force constants (12 atoms): 3 s on 4 vCPUs (AMD EPYC).", "phonopy, phonon dispersion from given force constants (12 atoms): 2 s on 4 vCPUs (AMD EPYC).", "Together these used 40 vCPU-hours."]}}